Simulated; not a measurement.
{"formula": "MgRh2Ge2", "space_group": "P2_1/m", "property": "plasma frequency and Fermi velocity", "method": {"name": "r²SCAN", "program": "The DFT code and BoltzTraP2 26.3.1", "known_error": "In our tests on 28 metals, its plasma frequencies missed the measured ones by 13% in the median and were mostly too high, most of all in the magnets Fe and FeSn, at 1.7 and 2.6 times the measured."}, "notes": ["BoltzTraP2 interpolated the bands from 943 irreducible k-points. The sums over the Fermi surface are at 300 K, without spin–orbit coupling. The plasma frequency is Drude's, unscreened. All electrons are taken to have one mean free path λ, which isn't calculated. Correlations that make electrons heavier are left out."], "structure": {"cell": {"a": 4.676, "b": 4.3, "c": 8.218, "beta": 102.69}, "sites": [["Mg", "2e", 0.1691, 0.25, 0.2683], ["Rh", "2e", 0.1228, 0.25, 0.902], ["Rh", "2e", 0.7377, 0.25, 0.5266], ["Ge", "2e", 0.2833, 0.25, 0.6376], ["Ge", "2e", 0.6536, 0.25, 0.9678]], "relaxed_in": "r²SCAN", "starting_structure": "a calculated one from the Alexandria database"}, "values": {"plasma_frequency_eV": 3.5, "rms_fermi_velocity_1e5_m_per_s": 4.15, "resistivity_times_mean_free_path_1e-16_ohm_m2": 18.1, "lowest_plasma_frequency_eV": 2.86, "highest_plasma_frequency_eV": 4.12, "resistivity_times_mean_free_path_along_best_axis_1e-16_ohm_m2": 12.8, "resistivity_times_mean_free_path_along_worst_axis_1e-16_ohm_m2": 28.2}, "ground_state": {"method": "r²SCAN", "program": "dft", "energy_above_hull_meV_per_atom": 73, "magnetic_order": "none"}, "notes_on_the_results": {"notes": ["The plasma frequency is 4.12 eV along b, 3.39 at 4° from a and 2.86 at 4° from the normal to the ab plane, with a root mean square of 3.50. On their own k-mesh, these sums have 0.44 states per eV and atom at the Fermi level.", "The resistivity times λ is 12.8 × 10⁻¹⁶ Ω m² along b, 19.3 at 6° from a and 28.2 at 6° from the normal to the ab plane, with a harmonic mean of 18.1."]}, "run_times": {"this_property": ["r²SCAN single point with band energies, 5 runs (10 atoms, 280 k-points): from 13 s (bands at 144 k-points) to 23 s (bands at 943 k-points) on 16 vCPUs (AMD EPYC), summing to 89 s.", "BoltzTraP2, band interpolation and Boltzmann transport, 3 runs (10 atoms, 4 bands): from 3 s (144 irreducible k-points) to 6 s (943 irreducible k-points) on 4 vCPUs (AMD EPYC), summing to 12 s.", "Together these used 25 vCPU-minutes."]}}